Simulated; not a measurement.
{"title": "Diffusion of Al through θ-TaN, by Ta vacancies", "series": ["Al in conducting nitrides, on a metal's site", "Guests in θ-TaN, on the Ta site"], "method": "Plane-wave PAW DFT in our DFT code, in a neutral periodic cell of the ideal crystal, of fixed size, at 0 K, with no zero-point energy or spin–orbit coupling. The learned potential PET-OMat-S 1.0 proposed starting structures, and gives none of the values. r²SCAN relaxed them with quicker settings: a 2×2×2 k-mesh, a smearing of 0.2 eV, coarser grids, larger cores for a host's late metals, and plane waves that fade out around 390 eV. r²SCAN's energies are single points at those structures, on a 6×6×6 mesh (interpolated from a coarser one) with that cutoff at 510 eV and a search for lower electronic and magnetic states, and are extrapolated from a smearing of 0.1 eV to none. PBEsol, RPBE and optB86b-vdW gave single points on the coarse mesh, with spin only where r²SCAN has moments and with those structures stretched to each one's own lattice, and take r²SCAN's correction for the mesh. HSE06 did likewise at r²SCAN's lattice, for r²SCAN's lowest form and highest saddle alone, though a hybrid on so coarse a mesh is unreliable in a conductor. Tantalum has 13 valence electrons.", "search": "The potential found 9 forms and tried 43 paths between them. r²SCAN then made 13 relaxations, screened the saddles that could matter by single points, and made 12 climbing-image elastic bands, from bent starts. No saddle's vibrations were calculated. The search allows one vacancy, within 5.2 Å of the guest, and at most one host atom on a wrong site, so it leaves out clusters of vacancies. This is diffusion through the perfect lattice, while in a real film grain boundaries are often much faster.", "definitions": "The migration barrier is the highest saddle of the lowest path found on which the guest can travel without end, over the defect's lowest form. The pair has to travel as a whole, so the vacancy must also get round the guest, or leave it and come back. A binding energy is positive where the two attract. The activation energies are the highest saddle over the lone guest on its site, with and without the cost of making the vacancy, and hold at low temperature while few guests are paired. But where a vacancy costs less than the binding energy, most guests on these sites are paired in equilibrium, so the one with equilibrium vacancies counts from the pair, and equals the migration barrier. Clusters aren't allowed for. A guest that prefers another sort of site has to pay that difference too. A removed host atom goes to a reservoir at either of two limits. Each is where the host meets that pure element (body-centred cubic Ta; N₂ gas) or, if that comes first, where the other element's vacancies cost nothing. Each method has its own limits, which are named as in r²SCAN. These are outer bounds, which ignore antisites, the host's other compounds and any that the guest would form. A relaxation volume is by how much the defect would swell the crystal at a fixed shape (which the bulk modulus also assumes), and directions are on the conventional cell's three axes.", "known_errors": "Against measurements, the main method's activation energies with equilibrium vacancies, taken at a pure element's chemical potential or midway between the two and not at these records' narrower limits, were 51% off on average (2.25 eV, and at worst 101% too high, for Mo in MoSi₂) for 10 cases in TiC, ZrC, NbC, NiAl, MoSi₂, TiSi₂, CoSi₂ and TiN, and 9 were too high. That misses our mark for the values. The other functionals erred alike. The cell's size and the search's limits explain a part. The rest, which wasn't tested, is probably that real samples are off stoichiometry, and diffuse by clusters of defects or along boundaries. So diffusion in a real film may be many decades faster. The barrier wasn't checked apart from the other terms. In tests, a final mesh 1.6 times as dense moved 9 barriers by 0.01 eV on average (0.4% of their size, and 0.03 eV at most), and 21 vacancies' formation energies by 0.03 eV on average (1.4% of their size, and 0.13 eV at most). Cells of twice the size moved 14 barriers by 0.09 eV on average (3.0% of their size, and 0.39 eV at most), and 12 vacancies' formation energies by 0.07 eV on average (2.3% of their size, and 0.29 eV at most). VASP in our DFT code's place moved 7 barriers by 0.01 eV on average (0.3% of their size, and 0.02 eV at most), and 4 vacancies' formation energies by 0.01 eV on average (0.3% of their size, and 0.02 eV at most). The search can miss a lower path or form. Of 53 routes that a test searched again, twice as hard and with other potentials, 4 ended with a saddle or a resting form over 0.1 eV lower, and 2 with one that much higher, by up to 23% of the barrier. Binding energies are less sure in proportion. The denser mesh moved 7 of them by 0.03 eV on average (9% of their size, and 0.06 eV at most), and the larger cells moved 10 by 0.04 eV (10%, and 0.14 eV at most).", "doubts": ["Some of these results are doubtful; see the notes after them."], "host": {"name": "θ-TaN", "structure": "WC type", "space_group": "P-6m2 (187)", "r²SCAN lattice constants, Å": [2.936, 2.936, 2.885], "r²SCAN bulk modulus, GPa": 357, "supercell": "128 sites, at least 11.54 Å from their images", "formation energy, eV per atom": {"r²SCAN": -1.33, "PBEsol": -1.33, "RPBE": -0.94, "optB86b-vdW": -1.33}, "r²SCAN mean Bader charges, e": {"Ta": 1.66, "N": -1.66}, "r²SCAN chemical potentials, in eV from the pure elements'": {"Ta-rich": {"Ta": 0.0, "N": -2.65}, "N-rich": {"Ta": -2.65, "N": 0.0}}}, "values": {"migration barrier, eV": {"r²SCAN": 3.41, "PBEsol": 3.37, "RPBE": 3.2, "optB86b-vdW": 3.37, "HSE06": 3.4}, "vacancy's formation energy, eV": {"against pure Ta": {"r²SCAN": 3.66, "PBEsol": 3.68, "RPBE": 3.01, "optB86b-vdW": 3.66}, "Ta-rich": {"r²SCAN": 3.66, "PBEsol": 3.68, "RPBE": 3.01, "optB86b-vdW": 3.66}, "N-rich": {"r²SCAN": 1.0, "PBEsol": 1.01, "RPBE": 1.12, "optB86b-vdW": 0.99}}, "activation energy with equilibrium vacancies, eV": {"Ta-rich": {"r²SCAN": 6.4, "PBEsol": 6.6, "RPBE": 5.68, "optB86b-vdW": 6.5}, "N-rich": {"r²SCAN": 3.74, "PBEsol": 3.93, "RPBE": 3.79, "optB86b-vdW": 3.83}}, "binding energy of the lowest pair, eV": {"r²SCAN": 0.66, "PBEsol": 0.45, "RPBE": 0.53, "optB86b-vdW": 0.54}, "activation energy at a fixed concentration of vacancies, eV": {"r²SCAN": 2.74, "PBEsol": 2.92, "RPBE": 2.67, "optB86b-vdW": 2.83}, "r²SCAN binding energy of a pair 5.09 Å apart, partly with the quicker settings, eV": -0.02, "the path's highest hop that moves the guest": {"in which": "the guest moves 3.15 Å", "its top over the lowest pair, eV": {"r²SCAN": 1.2, "PBEsol": 1.17, "RPBE": 1.12, "optB86b-vdW": 1.14}}, "directions": "That barrier is for travel within the (0 0 1) plane or any equivalent. A vacancy that goes further than 5.2 Å from the guest wasn't tried, and might open more directions at that barrier.", "migration barrier in all three dimensions (an upper bound), eV": {"r²SCAN": 4.37, "PBEsol": 4.15, "RPBE": 4.01, "optB86b-vdW": 4.14}, "agreement": "r²SCAN, PBEsol, RPBE and optB86b-vdW put the migration barrier from 3.20 to 3.41 eV, a spread of 6% of r²SCAN's value."}, "rates": {"about": "Each is log₁₀ of a rate in s⁻¹, as ν exp(−E/kT) with that functional's energy. ν is 3.5 THz, the frequency in a sine-shaped well of the limiting hop's r²SCAN height, length and mass. That leaves out the entropy and the number of equivalent hops, which can add two or more decades, and an error of 0.1 eV is 0.75 decades at 400 °C.", "one pair's passages over the highest saddle": {"100 °C": {"r²SCAN": -33.5, "PBEsol": -33.0, "RPBE": -30.6, "optB86b-vdW": -33.0}, "400 °C": {"r²SCAN": -13.0, "PBEsol": -12.7, "RPBE": -11.4, "optB86b-vdW": -12.7}, "800 °C": {"r²SCAN": -3.5, "PBEsol": -3.3, "RPBE": -2.5, "optB86b-vdW": -3.3}}}, "the lowest form, in r²SCAN": {"form": "The guest lies off the sites, 1.09 Å from the nearest. Empty sites: Ta (1.1 Å from the guest), Ta (1.8 Å from the guest).", "guest's nearest atoms' distances, Å": {"N": [1.85, 1.85, 1.85]}, "guest's Bader charge, e": 2.37, "guest's Bader volume, Å³": 5.0, "guest's moment, μB": 0.01, "relaxation volume, Å³": -2.9, "atoms around the guest (x y z from it, Å)": "N 1.57 -0.91 -0.37; N -1.57 -0.91 -0.37; N 0.00 1.81 -0.37; Ta 1.44 2.53 1.10; Ta -2.91 -0.02 1.10; Ta -1.44 2.53 1.10; Ta 2.91 -0.02 1.10; Ta -1.47 -2.51 1.10; Ta 1.47 -2.51 1.10; N 0.00 1.77 2.60; N -1.53 -0.89 2.60; N 1.53 -0.89 2.60; N -2.91 1.68 -0.36; N 2.91 1.67 -0.36; N 0.00 -3.36 -0.36; Ta -1.43 2.54 -1.81; Ta 1.43 2.54 -1.81; Ta -2.92 -0.03 -1.81; Ta 2.92 -0.03 -1.81; Ta -1.48 -2.51 -1.81; Ta 1.48 -2.51 -1.81"}, "the highest saddle, in r²SCAN": {"on a hop in which": "an atom of Ta moves 2.76 Å", "that atom's nearest atoms' distances, Å": {"N": [1.94, 1.94]}, "guest's nearest atoms' distances, Å": {"N": [2.1, 2.1, 2.11, 2.11, 2.5, 2.51], "Ta": [2.69, 2.69]}, "guest's Bader charge, e": 2.33, "guest's Bader volume, Å³": 4.6, "guest's moment, μB": 0.07, "relaxation volume, Å³": -2.4, "atoms around the guest (x y z from it, Å)": "N -1.19 -1.00 -1.42; N 0.27 1.53 -1.42; N -1.19 -1.00 1.43; N 0.27 1.53 1.43; N 1.65 -0.95 -1.61; N 1.65 -0.95 1.62; Ta -2.69 -0.14 0.01; Ta -1.22 2.40 0.01; Ta 0.25 -0.15 -2.89; Ta 0.25 -0.15 2.90; Ta -1.17 -2.71 0.01; Ta 1.77 2.37 0.01; Ta 2.58 -1.49 0.01; N -2.69 1.55 -1.43; N -2.69 1.55 1.44"}, "path": {"about": "Energies here are r²SCAN's with the quicker settings, over form A, which is the lowest with the final ones. These hops can be repeated without end, and each round advances the guest by 2.54 Å along [1 2 0] on average.", "forms": {"A": {"energy, eV": 0.0, "form": "The guest lies off the sites, 1.09 Å from the nearest. Empty sites: Ta (1.1 Å from the guest), Ta (1.8 Å from the guest)."}, "B": {"energy, eV": 0.1, "form": "The guest is on a site of Ta, 0.14 Å from its centre. Empty site: Ta (3.0 Å from the guest)."}}, "hops": [{"from": "B", "to": "B", "in which": "an atom of Ta moves 2.76 Å", "top, eV": 3.5}, {"from": "B", "to": "B", "in which": "an atom of Ta moves 2.91 Å", "top, eV": 3.13}, {"from": "B", "to": "B", "in which": "the guest moves 3.15 Å", "top, eV": 1.25}]}, "notes_on_the_results": {"doubts": ["The final run for the highest saddle fell 0.10 eV into another electronic or magnetic state, and the atoms weren't relaxed again."]}, "run_times": ["r²SCAN relaxation of the perfect supercell, in our DFT code (128 atoms): 56 s on 16 vCPUs (AMD EPYC).", "r²SCAN single points at the full cutoff, on the fine mesh with a search for lower electronic states, and on the coarse mesh, in our DFT code, 8 runs (127 to 128 atoms): 532 to 4,620 s each on 16 vCPUs (AMD EPYC).", "single points in PBEsol, RPBE, optB86b-vdW, in our DFT code, 4 runs (127 to 128 atoms): 117 to 6,979 s each on 8 vCPUs (AMD EPYC).", "relaxations of a reference crystal or molecule in each functional, in our DFT code, 8 runs (1 to 4 atoms): 4 to 23 s each on 8 vCPUs (AMD EPYC).", "a search for forms and paths with the learned potential PET-OMat-S 1.0, which only proposes structures (127 atoms): 850 s on 8 vCPUs (AMD EPYC).", "a stretch of the search for the lowest path, which is many r²SCAN relaxations and elastic bands, in our DFT code, 3 runs (127 atoms): 1,638 to 3,024 s each on 16 vCPUs (AMD EPYC).", "single points in HSE06, in our DFT code (127 atoms): 140 s on one H200.", "a search for single sites' forms with the learned potential PET-OMat-S 1.0, which only proposes structures, 2 runs (127 to 128 atoms): 80 to 508 s each on 4 vCPUs (AMD EPYC).", "r²SCAN relaxations of one site, in our DFT code, 2 runs (127 to 128 atoms): 95 to 99 s each on 8 vCPUs (AMD EPYC)."]}